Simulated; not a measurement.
{"formula": "CdNpI6", "space_group": "P-31m", "property": "refractive index and optical absorption", "method": {"name": "r²SCAN+rVV10 by independent particles, moved to HSE06's gap, without excitons, local fields, phonons or spin–orbit coupling", "program": "dft", "known_error": "We have no test on magnets, and in our tests on 54 other crystals with direct gaps over 1.2 eV, it missed the refractive index measured below the gap by 3% on average."}, "notes": ["Spin–orbit coupling, which is left out, splits a partly filled f shell, and may change the gap and this spectrum markedly.", "The onsets share the error of HSE06's gap. We have no test on such magnets, and in our tests on four magnetic dioxides of actinides HSE06 missed the measured gap by 0.3 eV on average.", "The remaining notes are on the crystal's structure and ground state.", "A partly filled 5f shell has several states in r²SCAN, and a calculation can end in one that is up to 0.1 eV per atom above the lowest, with another gap and another ranking of the magnetic orders.", "The ground state's moments on neptunium are the spins alone, without the orbital moments that spin–orbit coupling brings. The real moments on neptunium, and their order, may be quite different, or they may vanish.", "r²SCAN puts the filled 5f levels of neptunium too high and the empty ones too low, so the real gap may be much wider than r²SCAN's, as it was by 1.5 to 2 eV in our tests of three dioxides.", "r²SCAN+rVV10 can choose the wrong magnetic order, or give one to a crystal that really has none."], "caution": "Some of these results are doubtful; see the notes after them.", "values": {"refractive_index_at_long_wavelengths": 2.22, "electronic_permittivity": 4.95, "refractive_index_at_589_nm": 2.51, "refractive_index_at_589_nm_by_polarisation": {"across c": 2.5, "along c": 2.53}, "birefringence_at_long_wavelengths": 0.032, "birefringence_at_589_nm": 0.048, "abbe_number": null, "onset_of_direct_absorption_at_1_per_μm_eV": 2.03, "onset_above_band_gap_eV": 0.1, "onset_of_direct_absorption_at_10_per_μm_eV": 3.29, "direct_absorption_at_589_nm_per_μm": 3.6, "efficiency_of_an_ideal_solar_cell_0.5_μm_thick_by_direct_absorption_percent": 21.1}, "structure": {"cell": {"a": 7.296, "c": 7.168}, "sites": [["Cd", "1a", 0, 0, 0], ["Np", "1b", 0, 0, 0.5], ["I", "6k", 0.3295, 0, 0.2498]], "relaxed_in": "r²SCAN+rVV10", "starting_structure": "a calculated one from the Alexandria database"}, "ground_state": {"method": "r²SCAN+rVV10", "program": "dft", "energy_above_hull_meV_per_atom": 17, "magnetic_order": "antiferromagnetic"}, "notes_on_the_results": {"notes": ["Every transition is moved up by 0.76 eV, which makes the least direct gap 1.97 eV, as in HSE06. The band gap in HSE06 is 1.94 eV, and without phonons nothing is absorbed between the two.", "The transition across r²SCAN+rVV10's least direct gap is weak: its Kane energy 2|p|²/m is 0.02 eV, as a mean over polarisations (0.02 across c and 0.00 along c). The first transition at that point whose mean Kane energy is 1 eV or more lies 2.63 eV higher.", "Some polarisation reaches 1 per μm at 2.00 eV, and at 2.13 eV all of them do, a spread of 0.13 eV. By axis, it is first reached at 2.02 eV across c and 2.13 eV along c.", "Up to 9 eV, the mean ε₂, smoothed by 0.1 eV, has 5 peaks, of which the lowest in energy and the most prominent are 1.5 at 2.5 eV, 5.5 at 4.5 eV, 5.2 at 5.3 eV and 7.4 at 7.7 eV.", "Light of 589 nm lies above the direct gap, so the index there is the real part of a complex one, which we haven't tested and which can change fast with the wavelength. The mean index doesn't rise from 656 nm to 486, where it is 2.42 and 2.28, so it has no Abbe number.", "Sunlight (AM1.5G) offers 16.1 mA/cm² above the band gap of 1.94 eV, of which a film 500 nm thick on a mirror, with no reflection at its front, absorbs 14.0. With only the radiative loss of a perfect absorber with that gap, a film's efficiency would be 21.1%.", "In a magnet one shift for all transitions is crude, and those within an ion's own shell, which colour many such crystals, are missing. Local fields would lower the index and the absorption most for light polarised perpendicular to its chains. With Np, spin–orbit coupling could lower the edge by anything from almost nothing to about 1.2 eV, and no value from this spectrum is corrected for that. If p, d or f levels of Np and I form a band edge, spin–orbit coupling mixes them, which can brighten a weak or forbidden transition, though not one that parity forbids, and can shrink the spread between polarisations. r²SCAN+rVV10 misplaces the f levels of Np, so the transitions from or to them are unreliable.", "The order of its spins splits polarisations that the given structure makes alike, so the spread of the onsets is unsure, and the birefringence may owe something to that order.", "The remaining notes are on the crystal's structure and ground state.", "The crystal's relaxation began in space group C2/m with 8 atoms in the primitive cell, and ended within 0.03 Å of the higher symmetry of space group P-31m."]}, "run_times": {"this_property": ["HSE06 single point with band energies, 2 runs (16 atoms, 12 k-points, bands at 10 k-points, spin-polarised): 11 to 19 min each on 32 vCPUs (Intel Xeon).", "PBEsol+U single point, with its SCF unconverged (16 atoms, 4 k-points, spin-polarised): 77 s on 4 vCPUs (Intel Xeon).", "PBEsol+U single point, 2 runs (16 atoms, 4 k-points, spin-polarised): 36 s to 7.9 min each on 4 vCPUs (Intel Xeon).", "PBEsol+U search for the lowest filling of the orbitals (16 atoms, 4 k-points, spin-polarised, light settings): 9.9 min on 4 vCPUs (Intel Xeon).", "r²SCAN+rVV10 single point with independent-particle optics, 2 runs (16 atoms, 80 k-points, spin-polarised): 1.8 min (1 k-point for the optics, 53 empty bands) and 95 min (134 empty bands, k·p interpolation between the k-points) on 16 vCPUs.", "Together these used 43 vCPU-hours."]}}